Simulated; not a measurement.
{"formula": "Tl2Ba2CaCu2O8", "space_group": "I4/mmm", "property": "relaxed structure and ground state", "method": {"name": "rev-vdW-DF2", "program": "VASP 6.6.1", "in_general": "The crystal is relaxed with density functional theory in VASP, a plane-wave PAW code, using rev-vdW-DF2, a nonlocal van der Waals functional, with spin. DFT starts from a learned potential's guess (PET-MAD or PET-OMat) where that lies near the starting structure, and from the starting structure too where the guess goes far. A few collinear magnetic orders are tried wherever a moment survives, and the relaxation keeps the starting symmetry unless such an order lowers it. All this is at 0 K, for perfectly ordered crystals, without zero-point energy, spin–orbit coupling or a Hubbard U. VASP gives the energies, forces and stresses, and our own optimiser moves the atoms and the cell, with the stress corrected for the finite cutoff."}, "structure": {"cell": {"a": 3.853, "c": 29.925}, "sites": [["Tl", "4e", 0, 0, 0.2883], ["Ba", "4e", 0, 0, 0.1171], ["Ca", "2a", 0, 0, 0], ["Cu", "4e", 0, 0, 0.4499], ["O", "4e", 0, 0, 0.2186], ["O", "4e", 0, 0, 0.3561], ["O", "8g", 0, 0.5, 0.0518]], "relaxed_in": "rev-vdW-DF2", "starting_structure": "a calculated one from the Materials Project", "before_relaxation": {"space_group": "I4/mmm", "cell": {"a": 3.889, "c": 30.404}, "sites": [["Tl", "4e", 0, 0, 0.2877], ["Ba", "4e", 0, 0, 0.1172], ["Ca", "2a", 0, 0, 0], ["Cu", "4e", 0, 0, 0.4494], ["O", "4e", 0, 0, 0.2193], ["O", "4e", 0, 0, 0.3544], ["O", "8g", 0, 0.5, 0.0521]]}}, "values": {"volume_Å3_per_atom": 14.81, "density_g_per_cm3": 7.31, "formation_energy_eV_per_atom": -1.673, "band_gap_eV": 0.0, "magnetic_order": "none"}, "notes_on_the_results": {"notes": ["Relaxed Tl₂Ba₂CaCu₂O₈: space group I4/mmm, 15 atoms in the primitive cell, 14.81 Å³ per atom, 7.31 g/cm³", "Neighbours: Tl has 6 O (1 at 2.03, 1 at 2.09 and 4 at 2.73 Å, the nearest two 180° apart). Ba has 9 O (4 at 2.74, 4 at 2.84 and 1 at 3.04 Å). Ca has 8 O at 2.47 Å [CaO₈ cube]. Cu has 5 O (4 at 1.93 and 1 at 2.80 Å) [CuO₄ square]. O1 has 5 Tl (1 at 2.09 and 4 at 2.73 Å) and 1 Ba at 3.04 Å. O2 has 1 Tl at 2.03 Å, 1 Cu at 2.80 Å and 4 Ba at 2.84 Å. O3 has 2 Cu at 1.93 Å (177° apart), 2 Ca at 2.47 Å and 2 Ba at 2.74 Å. The shortest Cu–Cu distance is 3.00 Å, Ca–Cu 3.11 Å, Ba–Cu 3.38 Å, Ba–Ca 3.50 Å, Tl–Tl 3.56 Å, Ba–Ba 3.85 Å, Ca–Ca 3.85 Å and Tl–Ba 3.93 Å.", "Formation energy: −1.673 eV per atom, from hcp Tl (space group P6_3/mmc), bcc Ba (space group Im-3m), fcc Ca (space group Fm-3m), fcc Cu (space group Fm-3m) and O₂ molecules.", "Magnetism: no moments. No lower state came from starting with parallel or opposed spins.", "Band gap (rev-vdW-DF2): none, so it is a metal. The density of states at the Fermi level, averaged over about 0.1 eV, is 0.16 per eV per atom."]}, "run_times": {"this_calculation": ["VASP, rev-vdW-DF2 single point, 12 runs: from 40 s (15 atoms, 100 k-points, light settings) to 11 min (30 atoms, 100 k-points, spin-polarised, light settings) on 32 vCPUs, summing to 35 min.", "The learned potential PET-OMat, finite-difference Hessian to precondition DFT's relaxation (15 atoms): 13 s on 4 vCPUs (AMD EPYC).", "VASP, rev-vdW-DF2 relaxation (15 atoms, 81 k-points, 4 steps): 3.1 min on 32 vCPUs (AMD EPYC).", "VASP, rev-vdW-DF2 single point with band energies (15 atoms, 200 k-points, bands at 74 k-points): 3.1 min on 32 vCPUs (AMD EPYC).", "Together these used 22 vCPU-hours."]}}